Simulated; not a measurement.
{"formula": "C12H8CoN8", "space_group": "P-1", "property": "orbital make-up of the electronic states", "method": {"name": "r²SCAN+rVV10, with Löwdin's projections of the states", "program": "our DFT code", "known_error": "In our tests on 61 crystals, our DFT code and VASP agreed within 0.05 eV on a centre and 1 point on a share nine times in ten, but another choice of orbitals often changes a share by 10 to 60% of itself, and typically moves a centre by 0.1 eV, or by 0.3 for an early metal's d and 0.7 for a metal's p."}, "notes": ["Our DFT code projects the states on free atoms' orbitals, made orthogonal by Löwdin's method, and our own script averages over energy, so counts and shares are approximate.", "A shell's centre is the mean energy of the middle 80% of its filled states, over all its element's atoms, and its marks are the means around their 10% and 90% points. Its count includes its share of the bonds, so a formally empty shell has one too.", "What a shell has below the lowest energy that is counted, as in the 2s bands of N, O and F, is left out, so its count can be short.", "Energies are from the valence-band top, and states are counted down to −12 eV. A shell may have gaps between its marks, so its centre is a mean and needn't be a level. Weight in a distant band can pull a mark far out, and the centre too.", "The shares of the highest filled and the lowest empty state are means over any states that are degenerate with them. Those within 0.3 eV can differ, since a flatter band nearby can outweigh that state.", "The rest of the states lies in shells that aren't named, such as most elements' outer s, or in no orbital, as between the atoms. Most metals' empty p shells aren't projected on, so their neighbours' counts and shares take in part of that weight.", "The remaining notes are on the crystal's structure and ground state.", "r²SCAN makes azides too stable beside N₂. So an azide can seem stable though the real one would release energy by giving off N₂.", "Without a U, the gap in r²SCAN+rVV10 of a compound with moments on an open d shell can be several times too narrow.", "r²SCAN+rVV10 can choose the wrong magnetic order, or give one to a crystal that really has none."], "values": {"filled_shells": {"Co 3d": {"electrons_per_atom": 7.3, "centre_eV": -1.99, "lower_mark_eV": -5.1, "upper_mark_eV": -0.1}, "C 2p": {"electrons_per_atom": 2.6, "centre_eV": -5.88, "lower_mark_eV": -9.5, "upper_mark_eV": -2.4}, "N 2p": {"electrons_per_atom": 3.3, "centre_eV": -5.37, "lower_mark_eV": -8.5, "upper_mark_eV": -1.2}, "H 1s": {"electrons_per_atom": 0.6, "centre_eV": -6.82, "lower_mark_eV": -9.9, "upper_mark_eV": -4.3}}, "shares_within_0.3_eV_of_the_valence_band_top_percent": {"Co 3d": 61, "N 2p": 33, "C 2p": 3, "the rest": 3}, "shares_within_0.3_eV_of_the_conduction_band_bottom_percent": {"C 2p": 44, "Co 3d": 35, "N 2p": 18, "the rest": 3}, "shares_of_the_highest_filled_state_percent": {"Co 3d": 69, "N 2p": 26, "C 2p": 3, "the rest": 2}, "shares_of_the_lowest_empty_state_percent": {"Co 3d": 63, "C 2p": 23, "N 2p": 12, "the rest": 2}}, "structure": {"cell": {"a": 6.747, "b": 9.889, "c": 10.356, "alpha": 110.93, "beta": 102.63, "gamma": 104.68}, "sites": [["Co", "2i", 0.0885, 0.3822, 0.3946], ["C", "2i", -0.0072, 0.2959, 0.0636], ["C", "2i", 0.097, 0.8055, 0.0869], ["C", "2i", 0.1647, 0.8989, 0.8774], ["C", "2i", 0.1568, 0.866, 0.5201], ["C", "2i", 0.2029, 0.9426, 0.7654], ["C", "2i", 0.2202, 0.9588, 0.1317], ["C", "2i", 0.2581, 0.01, 0.0259], ["C", "2i", 0.2785, 0.017, 0.5474], ["C", "2i", 0.3275, 0.098, 0.8035], ["C", "2i", 0.3632, 0.1337, 0.6887], ["C", "2i", 0.383, 0.1666, 0.0614], ["C", "2i", 0.4141, 0.2093, 0.9539], ["N", "2i", 0.0387, 0.7492, 0.8339], ["N", "2i", 0.1179, 0.8293, 0.6257], ["N", "2i", 0.1548, 0.5125, 0.6176], ["N", "2i", 0.2, 0.4747, 0.7147], ["N", "2i", 0.2414, 0.4394, 0.8093], ["N", "2i", 0.3049, 0.5656, 0.3788], ["N", "2i", 0.3473, 0.2974, 0.4392], ["N", "2i", 0.4794, 0.6323, 0.4699], ["H", "2i", 0.0618, 0.7608, 0.1641], ["H", "2i", 0.0969, 0.416, 0.1028], ["H", "2i", 0.0892, 0.7727, 0.4098], ["H", "2i", 0.2878, 0.0426, 0.2466], ["H", "2i", 0.3026, 0.0412, 0.4569], ["H", "2i", 0.4502, 0.2508, 0.1762], ["H", "2i", 0.458, 0.2518, 0.7135], ["H", "2i", 0.5058, 0.3288, 0.9811]], "relaxed_in": "r²SCAN+rVV10", "starting_structure": "a measured one from the Crystallography Open Database"}, "ground_state": {"method": "r²SCAN+rVV10", "program": "our DFT code", "energy_above_hull_meV_per_atom": 274, "magnetic_order": "antiferromagnetic"}, "notes_on_the_results": {"notes": ["The remaining notes are on the crystal's structure and ground state.", "Its volume ends 6% smaller than in the measured structure from which it began. The calculation leaves out thermal and zero-point expansion."]}, "run_times": {"this_property": ["Our DFT code, r²SCAN+rVV10 single point with density of states (116 atoms, 3×3×3 k-mesh, 210-point k-mesh for the density of states, spin-polarised): 25 min on 16 vCPUs (AMD EPYC)."]}}